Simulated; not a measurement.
{"formula": "LiGaSe2", "space_group": "Pna2_1", "property": "piezoelectric response", "method": {"name": "r²SCAN, from the Berry phases and stresses of strained cells, the Born charges and the vibrations at Γ, at 0 K", "program": "dft", "known_error": "In our tests of r²SCAN on three crystals like wurtzite, d₃₃ was 2 to 20% from the measured one, and a soft crystal's coefficients, or those whose electrons' and atoms' parts largely cancel, can be much further off."}, "notes": ["The coefficients are the independent ones of one domain, in Voigt's notation, with x along a and y in the plane of a and b. e is for a held strain, and d for a free crystal. Both change sign in the inverted crystal.", "The remaining notes are on the crystal's structure and ground state.", "The gap in r²SCAN is typically 20 to 30% too narrow, by our tests."], "caution": "Some of these results are doubtful; see the notes after them.", "values": {"largest_longitudinal_e_C_per_m2": 0.11, "largest_longitudinal_d_pC_per_N": 2.4, "largest_shear_d_pC_per_N": 6.2, "size_of_hydrostatic_d_pC_per_N": 0.9, "largest_longitudinal_g_mV_m_per_N": 33.2, "largest_thickness_coupling_k2_percent": 0.2, "largest_shear_thickness_coupling_k2_percent": 0.8, "largest_clamped_film_e31f_C_per_m2": 0.15, "largest_harvesting_figure_GPa": 0.29, "e_C_per_m2": {"e15": -0.1, "e24": -0.05, "e31": -0.08, "e32": -0.11, "e33": 0.11}, "d_pC_per_N": {"d15": -6.2, "d24": -2.6, "d31": -0.8, "d32": -2.5, "d33": 2.4}, "elastic_constants_GPa": {"C11": 68.2, "C12": 31.0, "C13": 20.8, "C22": 57.0, "C23": 22.9, "C33": 75.5, "C44": 19.9, "C55": 15.4, "C66": 21.8}}, "structure": {"cell": {"a": 6.878, "b": 8.278, "c": 6.591}, "sites": [["Li", "4a", 0.0875, 0.1218, 0], ["Ga", "4a", 0.0729, 0.626, 0.0032], ["Se", "4a", 0.0662, 0.6184, 0.3704], ["Se", "4a", 0.0937, 0.1346, 0.3871]], "relaxed_in": "r²SCAN", "starting_structure": "a measured one from the Crystallography Open Database"}, "ground_state": {"method": "r²SCAN", "program": "dft", "energy_above_hull_meV_per_atom": 0, "magnetic_order": "none"}, "notes_on_the_results": {"notes": ["The longitudinal e is largest in size along c, at +0.11 C/m². Of that, −0.53 comes from the electrons with the atoms held, and +0.64 from the atoms' shifts, to which the vibration at 237 cm⁻¹ (63% Ga and 36% Se, by kinetic energy) gives +0.41.", "A plate's most nearly longitudinal thickness vibration has a coupling k² of up to 0.2%, with the plate's normal along c. Along it, the static permittivity with the cell held is 8.2, and the stiffness against stretching is 76 GPa. A shear thickness vibration's k² is up to 0.8%, with the normal along a. Its motion is along (x, y, z) = (0.00, 0.00, 1.00), with an e of 0.10 C/m² in size and a stiffness at zero field of 15.4 GPa. The static permittivity along that normal is 8.2.", "In a film that its substrate holds in the plane, the transverse coefficient e₃₁,f, which is the charge on its faces for a stretch in the plane, is up to 0.15 C/m² in size, with the film's normal along (x, y, z) = (0.89, 0.00, 0.45). With that normal, e₃₁,f is +0.15 C/m² for a stretch along (x, y, z) = (−0.45, 0.00, 0.89), against −0.01 for one across that. Of the +0.15, −0.47 comes from the electrons with the atoms held, and +0.62 from the atoms' shifts. The harvesting figure e₃₁,f²/ε is up to 0.29 GPa, with the normal along (x, y, z) = (0.89, 0.00, 0.45), where the film's relative permittivity is 8.2.", "In size, the largest longitudinal d is 2.4 pC/N, along c. The largest voltage coefficient g of a plate with electrodes on its faces, which is d over the free crystal's permittivity, both along its normal, is 33.2 mV m/N, along c. The largest shear coefficient of any cut is 6.2 pC/N in size, with the field along a, and the shear in a plane that contains the field. The hydrostatic coefficient, which is the polarisation that an equal pressure on all sides gives, is 0.9 pC/N in size. For a field along the polar axis, in whichever sense gives the larger result, the least of the three principal strain coefficients is −2.4 pC/N.", "The electrons' and the atoms' parts largely cancel, so e and the figures that follow from it are rough."]}, "run_times": {"this_property": ["r²SCAN DFPT Γ-point phonons, permittivity and Born charges with their ground state (16 atoms, 48 k-points, further k-points of its own for the field's response): 74 s on 16 vCPUs (AMD EPYC).", "r²SCAN single point with Berry-phase polarisation, 7 runs (16 atoms, 48 k-points): 25 to 29 s each on 4 vCPUs (AMD EPYC), summing to 3.2 min.", "Together these used 33 vCPU-minutes."]}}